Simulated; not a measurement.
{"formula": "NaAlP2S6", "space_group": "Fdd2", "property": "surface energy and band edges", "of": {"face": "(1 0 0)", "termination": "S (out of NaAlS2), with half a plane of S at 0.28 Å, P at 1.18 Å, half a plane of S at 1.80 Å, NaAlS (out of NaAlS2) at 2.07 Å and 2 S at 2.34 Å beneath it as cut"}, "method": {"name": "r²SCAN on a slab", "program": "dft"}, "notes": ["The cut isn't flat, but goes round some atoms.", "The cut breaks 3.5 Al–S (2.46 to 2.47 Å) and 3.5 Na–S (2.89 to 2.90 Å) bonds per nm², for the two new faces together.", "The slab is bare and stoichiometric. A learned potential (PET-OMat) chose its cut and starting positions, from which r²SCAN relaxed it, with its middle held.", "The remaining notes are on the crystal's structure and ground state.", "The gap in r²SCAN is typically 20 to 30% too narrow, by our tests."], "caution": "Some of these results are doubtful; see the notes after them.", "structure": {"cell": {"a": 8.198, "b": 11.026, "c": 20.862}, "sites": [["Na", "8a", 0, 0, 0], ["Al", "8a", 0, 0, 0.3361], ["P", "16b", 0.1102, 0.4409, 0.6758], ["S", "16b", 0.0038, 0.2786, 0.8487], ["S", "16b", 0.03, 0.2392, 0.5099], ["S", "16b", 0.034, 0.267, 0.668]], "relaxed_in": "r²SCAN", "starting_structure": "a calculated one from the Materials Project", "slab": {"atoms": 60, "thickness_A": 12.3, "surface_cell": {"a": 11.03, "b": 11.8, "gamma": 117.9}}}, "values": {"surface_energy_J_per_m2": null, "ionisation_energy_eV": null, "electron_affinity_eV": null}, "ground_state": {"method": "r²SCAN", "program": "dft", "energy_above_hull_meV_per_atom": 0, "magnetic_order": "none"}, "notes_on_the_results": {"notes": ["More than 3.5 Å below the face, neighbouring atoms move 0.5 Å against each other as the slab relaxes, so it may no longer be a piece of this crystal. So its figures are unreliable, and none is given as a value."], "on_the_method": {"known_error": "None applies, since it gives no value."}}, "run_times": {"this_property": ["The learned potential PET-OMat, first guess at the structure, which DFT may not use (20 atoms): 15 s on 4 vCPUs (AMD EPYC).", "The learned potential PET-OMat, screening and relaxations of candidate slabs, 4 runs (at most 128 atoms): from 2.0 min (1 face) to 9.2 min (14 faces) on 16 vCPUs, summing to 17 min.", "r²SCAN relaxation in a fixed cell (80 atoms, 3 k-points, cell with vacuum, 7 steps): 58 s on 16 vCPUs (AMD EPYC).", "r²SCAN single point, 3 runs: from 10 s (20 atoms, 24 k-points) to 68 s (80 atoms, 3 k-points, cell with vacuum) on 4 vCPUs, summing to 94 s.", "r²SCAN relaxation in a fixed cell, 2 runs (cell with vacuum): 64 s (60 atoms, 4 k-points, 8 steps) and 2.7 min (120 atoms, 3 k-points, 9 steps) on 16 vCPUs (Intel Xeon).", "r²SCAN single point, 11 runs: from 21 s (80 atoms, 2 k-points, cell with vacuum) to 5.2 min (100 atoms, 35 k-points, cell with vacuum) on 16 vCPUs, summing to 20 min.", "r²SCAN single point, 2 runs (20 atoms): 18 s (24 k-points) and 26 s (30 k-points) on 4 vCPUs (Intel Xeon).", "r²SCAN single point with band energies (120 atoms, 3 k-points, bands at 10 k-points, cell with vacuum): 3.5 min on 16 vCPUs (Intel Xeon).", "r²SCAN single point with band energies, 2 runs (20 atoms, bands at 1 k-point): 15 s (15 k-points) and 19 s (3×3×3 k-mesh) on 4 vCPUs (Intel Xeon).", "HSE06 single point with band energies (20 atoms, 15 k-points, bands at 3 k-points): 26 s on 16 vCPUs (Intel Xeon).", "HSE06 single point (80 atoms, 2 k-points, cell with vacuum): 93 s on 16 vCPUs (Intel Xeon).", "Together these used 13 vCPU-hours.", "These runs were for 5 cuts of its faces together."]}}